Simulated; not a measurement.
{"material": "amorphous SiO₂/largely crystalline HfO₂ with an oxide layer of 50% Sn and 50% Zr", "family": "dipole layers between amorphous silica and largely crystalline hafnia", "design": {"dopant": "Zr", "codopant": "Sn", "share": 50}, "added_cations_1e14_per_cm2": {"Sn": 3.63, "Zr": 3.63}, "method": "Learned potentials made this structure. NEP89 quenched the two films, and PET-MAD relaxed them, and then, with every mass set to 25 u, melted the middle of the stack at 5000 K, held it at 3200 K for 4.5 ps, cooled it to 1400 K in 9 ps and then to 100 K, and relaxed it. r²SCAN at 500 eV (PAW, Γ point, dipole correction) then relaxed it for up to 12 steps, towards 0.12 eV/Å. Atoms tagged 0 stayed where the potentials put them, and those tagged 2 moved as one body. The undoped stacks' and crystalline oxides' values were calculated beforehand in the DFT code, with the same PAW files. A threshold shift is the vacuum step of a blank, which is the same stack with a layer of HfO₂, less this stack's.", "check_against_measurements": "This method missed its check: for six elements, differences between mean shifts were 0.32 V off, where 0.25 was allowed and predicting no change gives 0.44. That supports a large change's direction, and not its size. The other quantities are unchecked. No measured shift was compared for Sn. No measured shift was compared for Zr.", "limits": "There is no silicon channel, gate metal or fixed charge, and the layer was put at the interface by hand. The potentials have no explicit long-range electrostatics. PET-MAD's energies favour large dipoles more than r²SCAN's do, so it probably exaggerates differences between layers. The slab's free faces can set its gap. The melt's height is fixed by an assumed volume for each oxide, which the added thickness mostly repeats.", "note": "This is one small glass. Its step scatters from glass to glass by 0.6 to 1.2 V, depending on the layer, so only the mean of many is a prediction. A state's shares are as the DFT code divides it among the atoms, and another division would give other shares.", "zero_of_the_shifts": "The blank only adds HfO₂ to HfO₂, which should shift nothing, yet its vacuum step lies 0.26 ± 0.05 V from that of the stack with no layer, for an unknown cause. So the zero of these shifts is unsure by about that much, and those from the blank were mostly more negative than the measured ones. This layer's mean shift is negative from the blank and positive from the stack with no layer, so the calculation doesn't show which way it moves a threshold.", "threshold_shift_of_all_cells_V": {"mean": -0.092, "standard_error": 0.066, "cells": 121, "mean_from_the_stack_with_no_layer": 0.193}, "r2SCAN": {"vacuum_step_hafnia_less_silica_eV": -1.269, "slab_gap_eV": 3.024, "highest_filled_state_shares": {"Si": 0.0, "O": 0.94, "Hf": 0.02, "Sn": 0.0, "Zr": 0.03}, "lowest_empty_state_shares": {"Si": 0.04, "O": 0.54, "Hf": 0.04, "Sn": 0.36, "Zr": 0.02}, "threshold_shift_V": -0.21, "largest_force_left_eV_per_angstrom": 0.087, "dopants": {"Sn": {"effective_coordination_number": 4.81, "oxygen_bond_angstrom": 2.019, "share_of_its_oxygens_on_Si": 0.53, "share_of_its_oxygens_on_Hf": 0.37}, "Zr": {"effective_coordination_number": 4.57, "oxygen_bond_angstrom": 2.036, "share_of_its_oxygens_on_Si": 0.39, "share_of_its_oxygens_on_Hf": 0.44}}, "Si_O_Si_bridges": 40, "oxygens_on_one_Si": 16, "O_O_bonds": 0}, "structure_from_the_learned_potentials": {"cell_angstrom": [10.5, 10.5, 29.0], "elements": "Si O Si O O O O O O Si O O Si O O O Si O O O Si O O O Si O O O O O Si O Si Si Si Si Si Si O O O O O Si Si O O O Si O O Si O Si Si O O Si O Si O O O O Si O O O O O Si O O Hf O O O O O O O O Hf Hf O Hf O O Hf O O O O O O O O O Hf Hf Hf Hf Hf Hf Hf O Hf O O O O O Hf Hf Hf Hf O O O Hf O O O Hf O O O Hf O O O O O Hf Hf O O O O Hf O Hf O O Sn Zr Sn O Sn Zr O Zr O O O O O Sn O O O Zr O O O O O O", "tags": "001010011000010001111111000001010000111000110110110101100110010001101110211221221112112121212112221212111221111211212211222211222212122112121221111111111111111111111111", "positions_angstrom": [[4.132, 8.754, 5.781], [2.688, 8.373, 5.08], [9.302, 10.158, 12.696], [7.721, 10.191, 6.143], [3.268, 2.874, 18.116], [3.812, 10.216, 6.389], [1.936, 1.716, 5.9], [4.101, 2.818, 10.079], [5.879, 4.849, 13.183], [5.612, 3.394, 6.493], [0.353, 2.418, 7.99], [10.269, 0.332, 6.496], [8.254, 7.881, 8.317], [9.232, 3.013, 10.123], [8.756, 3.938, 7.752], [3.432, 5.638, 8.2], [9.342, 2.672, 8.583], [2.217, 2.397, 12.993], [1.435, 4.815, 12.16], [6.658, 2.291, 10.448], [3.57, 7.603, 11.368], [6.013, 4.728, 10.428], [8.449, 0.868, 11.897], [1.418, 6.144, 9.771], [0.407, 1.832, 6.451], [3.043, 1.366, 8.169], [9.001, 9.326, 8.3], [4.945, 4.82, 6.07], [0.233, 7.231, 5.401], [8.873, 8.741, 12.088], [9.237, 6.753, 5.839], [3.407, 7.854, 9.768], [8.638, 3.799, 6.125], [2.546, 6.866, 8.824], [3.883, 5.871, 6.645], [1.753, 7.31, 5.927], [1.074, 6.166, 11.365], [6.869, 1.482, 11.832], [3.014, 0.424, 10.733], [9.83, 2.774, 5.624], [2.514, 5.866, 5.749], [5.71, 3.415, 8.097], [1.494, 2.393, 10.253], [8.598, 2.598, 16.439], [7.04, 8.724, 5.923], [6.672, 2.176, 13.261], [4.082, 0.237, 13.685], [8.46, 1.379, 8.105], [5.606, 3.318, 9.727], [0.274, 0.195, 12.044], [4.424, 7.41, 6.669], [8.603, 7.298, 11.375], [5.634, 8.903, 5.119], [5.996, 5.62, 11.787], [1.206, 3.648, 13.284], [9.16, 6.843, 7.462], [8.917, 5.226, 5.412], [2.902, 1.75, 9.769], [8.142, 7.445, 9.834], [3.354, 1.25, 6.601], [6.888, 8.104, 7.445], [9.999, 6.498, 11.54], [7.098, 3.296, 5.828], [4.581, 2.198, 6.089], [8.854, 0.055, 7.255], [10.203, 3.066, 12.995], [5.877, 0.22, 11.632], [1.863, 7.658, 7.546], [4.485, 2.987, 15.154], [4.628, 6.452, 11.641], [5.187, 9.879, 12.817], [8.114, 7.74, 5.177], [9.194, 1.529, 23.866], [6.877, 1.431, 18.644], [8.516, 3.182, 18.005], [6.385, 1.526, 23.916], [9.195, 5.031, 23.864], [8.153, 8.522, 20.267], [1.455, 3.277, 22.105], [3.951, 8.527, 23.867], [5.433, 8.507, 20.102], [9.943, 1.788, 16.139], [1.559, 8.585, 18.458], [10.49, 10.276, 23.493], [5.385, 1.502, 20.117], [4.383, 3.236, 19.766], [3.946, 1.534, 23.862], [5.597, 6.902, 18.168], [7.823, 1.528, 22.393], [5.956, 3.232, 18.387], [3.986, 6.776, 21.908], [0.409, 10.412, 18.157], [9.201, 8.529, 23.867], [8.25, 10.287, 18.345], [5.37, 5.111, 19.887], [3.942, 5.031, 23.868], [6.384, 5.027, 23.918], [3.98, 3.284, 21.907], [6.798, 5.115, 18.422], [5.24, 6.778, 23.493], [6.968, 8.557, 18.559], [2.574, 5.029, 22.391], [9.618, 3.338, 19.783], [9.522, 6.792, 19.783], [4.274, 6.892, 19.861], [6.706, 3.278, 22.104], [10.492, 6.778, 23.489], [6.358, 9.329, 13.744], [8.135, 1.602, 20.236], [0.171, 1.587, 20.011], [0.143, 5.065, 20.054], [9.232, 3.276, 21.91], [1.659, 5.181, 18.536], [1.695, 1.517, 18.57], [7.822, 5.028, 22.393], [4.286, 10.234, 19.812], [9.234, 10.276, 21.909], [1.136, 5.028, 23.914], [8.135, 6.734, 18.348], [9.562, 10.331, 19.812], [1.135, 1.527, 23.92], [6.392, 8.529, 23.919], [6.709, 10.277, 22.101], [5.235, 3.278, 23.491], [1.687, 10.157, 14.266], [2.038, 1.239, 16.359], [6.71, 6.779, 22.107], [5.242, 10.276, 23.491], [1.459, 10.278, 22.105], [3.985, 10.274, 21.91], [2.837, 8.554, 20.259], [9.235, 6.779, 21.907], [1.37, 8.938, 16.401], [2.578, 8.529, 22.393], [2.571, 1.528, 22.394], [2.857, 1.463, 20.24], [2.867, 5.024, 20.145], [1.461, 6.78, 22.099], [0.137, 8.58, 19.937], [10.486, 3.276, 23.493], [3.038, 10.148, 18.176], [7.827, 8.528, 22.394], [1.142, 8.526, 23.916], [0.485, 6.777, 18.241], [10.381, 2.08, 11.336], [2.804, 3.155, 15.987], [4.352, 6.418, 16.586], [7.327, 1.534, 16.46], [2.392, 0.476, 12.604], [3.309, 9.87, 15.733], [3.956, 8.001, 15.552], [6.279, 3.673, 14.659], [3.042, 7.035, 18.235], [4.125, 8.878, 12.132], [0.755, 3.373, 18.25], [5.774, 10.26, 18.404], [5.079, 0.118, 15.994], [0.325, 0.064, 15.78], [9.225, 10.214, 14.332], [1.458, 4.076, 14.791], [2.077, 7.317, 11.966], [6.897, 10.142, 15.502], [2.871, 5.06, 16.784], [5.893, 5.144, 16.331], [8.167, 3.751, 15.429], [7.18, 8.602, 16.539], [7.341, 6.522, 11.995], [8.083, 4.884, 20.142]]}, "structure_after_r2SCAN": {"cell_angstrom": [10.5, 10.5, 29.0], "elements": "Si O Si O O O O O O Si O O Si O O O Si O O O Si O O O Si O O O O O Si O Si Si Si Si Si Si O O O O O Si Si O O O Si O O Si O Si Si O O Si O Si O O O O Si O O O O O Si O O Hf O O O O O O O O Hf Hf O Hf O O Hf O O O O O O O O O Hf Hf Hf Hf Hf Hf Hf O Hf O O O O O Hf Hf Hf Hf O O O Hf O O O Hf O O O Hf O O O O O Hf Hf O O O O Hf O Hf O O Sn Zr Sn O Sn Zr O Zr O O O O O Sn O O O Zr O O O O O O", "tags": "001010011000010001111111000001010000111000110110110101100110010001101110211221221112112121212112221212111221111211212211222211222212122112121221111111111111111111111111", "positions_angstrom": [[4.132, 8.754, 5.781], [2.688, 8.373, 5.08], [9.447, 10.108, 12.61], [7.721, 10.191, 6.143], [3.571, 2.815, 17.94], [3.812, 10.216, 6.389], [1.936, 1.716, 5.9], [4.15, 2.826, 10.084], [6.046, 4.671, 13.066], [5.612, 3.394, 6.493], [0.353, 2.418, 7.99], [10.269, 0.332, 6.496], [8.254, 7.881, 8.317], [9.281, 3.037, 10.121], [8.756, 3.938, 7.752], [3.432, 5.638, 8.2], [9.342, 2.672, 8.583], [2.395, 2.42, 13.15], [1.482, 4.774, 12.105], [6.715, 2.326, 10.45], [3.6, 7.529, 11.384], [6.054, 4.775, 10.351], [8.585, 0.815, 11.774], [1.403, 6.161, 9.76], [0.407, 1.832, 6.451], [3.043, 1.366, 8.169], [9.001, 9.326, 8.3], [4.945, 4.82, 6.07], [0.233, 7.231, 5.401], [8.984, 8.71, 11.998], [9.237, 6.753, 5.839], [3.453, 7.791, 9.781], [8.638, 3.799, 6.125], [2.546, 6.866, 8.824], [3.883, 5.871, 6.645], [1.753, 7.31, 5.927], [1.084, 6.144, 11.357], [6.981, 1.405, 11.751], [3.132, 0.427, 10.711], [9.83, 2.774, 5.624], [2.514, 5.866, 5.749], [5.71, 3.415, 8.097], [1.564, 2.375, 10.297], [8.899, 2.504, 16.248], [7.04, 8.724, 5.923], [6.844, 1.985, 13.234], [4.262, 0.224, 13.562], [8.46, 1.379, 8.105], [5.646, 3.335, 9.721], [0.409, 0.171, 11.987], [4.424, 7.41, 6.669], [8.627, 7.26, 11.357], [5.634, 8.903, 5.119], [6.028, 5.588, 11.759], [1.295, 3.649, 13.274], [9.16, 6.843, 7.462], [8.917, 5.226, 5.412], [2.964, 1.752, 9.761], [8.163, 7.408, 9.819], [3.354, 1.25, 6.601], [6.888, 8.104, 7.445], [9.996, 6.415, 11.547], [7.098, 3.296, 5.828], [4.581, 2.198, 6.089], [8.854, 0.055, 7.255], [10.334, 2.98, 12.979], [6.014, 0.137, 11.484], [1.863, 7.658, 7.546], [4.697, 2.925, 15.045], [4.588, 6.322, 11.729], [5.323, 9.817, 12.691], [8.114, 7.74, 5.177], [9.582, 1.424, 23.685], [7.222, 1.335, 18.471], [8.858, 3.049, 17.826], [6.773, 1.422, 23.736], [9.583, 4.926, 23.683], [8.525, 8.424, 20.074], [1.843, 3.173, 21.924], [4.338, 8.422, 23.686], [5.803, 8.399, 19.915], [10.254, 1.718, 15.908], [1.903, 8.464, 18.291], [10.877, 10.171, 23.312], [5.747, 1.412, 19.931], [4.732, 3.142, 19.57], [4.333, 1.429, 23.681], [5.932, 6.802, 17.973], [8.21, 1.424, 22.212], [6.294, 3.139, 18.191], [4.374, 6.672, 21.727], [0.718, 10.334, 17.961], [9.589, 8.425, 23.686], [8.594, 10.187, 18.155], [5.743, 5.019, 19.707], [4.33, 4.926, 23.687], [6.772, 4.922, 23.737], [4.368, 3.18, 21.726], [7.141, 5.017, 18.238], [5.627, 6.673, 23.312], [7.316, 8.461, 18.363], [2.962, 4.924, 22.21], [9.979, 3.23, 19.6], [9.874, 6.686, 19.597], [4.634, 6.794, 19.688], [7.093, 3.173, 21.923], [10.88, 6.673, 23.308], [6.506, 9.251, 13.59], [8.503, 1.497, 20.052], [0.544, 1.483, 19.844], [0.509, 4.957, 19.882], [9.619, 3.172, 21.729], [2.003, 5.066, 18.374], [2.055, 1.425, 18.408], [8.21, 4.924, 22.212], [4.648, 10.134, 19.63], [9.622, 10.172, 21.728], [1.524, 4.924, 23.734], [8.477, 6.634, 18.166], [9.901, 10.235, 19.632], [1.523, 1.422, 23.74], [6.779, 8.425, 23.738], [7.096, 10.172, 21.92], [5.622, 3.174, 23.31], [1.87, 10.08, 14.16], [2.328, 1.142, 16.221], [7.098, 6.674, 21.926], [5.63, 10.172, 23.31], [1.846, 10.174, 21.924], [4.373, 10.17, 21.729], [3.21, 8.45, 20.079], [9.623, 6.675, 21.726], [1.657, 8.821, 16.26], [2.965, 8.424, 22.212], [2.959, 1.424, 22.213], [3.237, 1.359, 20.058], [3.239, 4.92, 19.965], [1.849, 6.675, 21.918], [0.501, 8.496, 19.757], [10.873, 3.172, 23.312], [3.369, 10.045, 18.003], [8.215, 8.424, 22.213], [1.53, 8.422, 23.735], [0.831, 6.668, 18.079], [10.412, 2.041, 11.297], [2.97, 3.094, 15.777], [4.663, 6.342, 16.411], [7.632, 1.439, 16.284], [2.524, 0.531, 12.571], [3.592, 9.816, 15.598], [4.246, 7.941, 15.422], [6.509, 3.556, 14.578], [3.384, 6.926, 18.064], [4.24, 8.807, 12.065], [1.08, 3.268, 18.056], [6.116, 10.163, 18.225], [5.349, 0.066, 15.842], [0.584, -0.05, 15.713], [9.376, 10.152, 14.238], [1.534, 4.142, 14.766], [2.092, 7.291, 11.966], [7.154, 10.06, 15.312], [3.196, 4.976, 16.594], [6.188, 5.061, 16.153], [8.432, 3.679, 15.282], [7.468, 8.518, 16.346], [7.314, 6.571, 11.982], [8.454, 4.782, 19.946]]}, "run_times": ["melt and quench of 2 cells with the learned potential PET-MAD, 64 runs (168 atoms): 2,034 to 7,077 s each on 4 vCPUs (AMD EPYC, Intel Xeon).", "r²SCAN relaxation, 127 runs (168 atoms): 129 to 1,223 s each on 16 vCPUs (AMD EPYC, Intel Xeon).", "HSE06 single point, 4 runs (168 atoms): 592 to 696 s each on 16 vCPUs (AMD EPYC, Intel Xeon)."]}